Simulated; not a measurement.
{"formula": "C6H5CuN4O2S", "space_group": "P2_1/c", "property": "spin–orbit splittings at the band edges", "method": {"name": "r²SCAN with spin–orbit coupling", "program": "dft", "known_error": "In our tests on 11 semiconductors with no atom heavier than tellurium, r²SCAN's split-off energies were typically 5% under the measured ones (in Carrier and Wei, arXiv:cond-mat/0403409), while its gaps are usually too narrow, and its spin splittings have had only one test against measurement (Sakano et al., arXiv:1205.3005)."}, "notes": ["The bands, and so the gap, were made self-consistent with spin–orbit coupling, with no atom moved.", "The crystal has an inversion, which with time reversal keeps every level twofold, so no band's spins are split.", "Coordinates of k are in the reciprocal axes of the conventional cell.", "The remaining notes are on the crystal's structure and ground state.", "r²SCAN+rVV10 puts Cu's and Ag's filled d levels too high, so such a compound's gap is typically 0.6 to 1.1 eV too narrow, and can close."], "structure": {"cell": {"a": 5.901, "b": 13.992, "c": 10.413, "beta": 108.67}, "sites": [["Cu", "4e", 0.0736, 0.0694, 0.4355], ["C", "4e", 0.0113, 0.2225, 0.8827], ["C", "4e", 0.0792, 0.6298, 0.6097], ["C", "4e", 0.2076, 0.7154, 0.9877], ["C", "4e", 0.2394, 0.6161, 0.5415], ["C", "4e", 0.3037, 0.6955, 0.479], ["C", "4e", 0.5001, 0.5145, 0.1538], ["O", "4e", 0.4164, 0.1107, 0.0825], ["O", "4e", 0.5012, 0.7452, 0.8391], ["N", "4e", 0.0538, 0.7012, 0.0555], ["N", "4e", 0.1651, 0.2393, 0.8153], ["N", "4e", 0.3221, 0.0422, 0.3606], ["N", "4e", 0.4723, 0.6863, 0.4073], ["H", "4e", 0.0205, 0.5707, 0.6583], ["H", "4e", 0.2249, 0.1862, 0.7687], ["H", "4e", 0.2255, 0.1938, 0.3086], ["H", "4e", 0.2583, 0.6538, 0.9399], ["H", "4e", 0.3146, 0.5465, 0.5347], ["S", "4e", 0.2503, 0.0259, 0.6716]], "relaxed_in": "r²SCAN+rVV10", "starting_structure": "a measured one from the Crystallography Open Database"}, "values": {"r²SCAN_gap_without_the_coupling_eV": 1.03, "r²SCAN_gap_with_the_coupling_eV": 1.02, "valence_top_at": "zone-boundary point k = (0.5, 0, 0)", "conduction_bottom_at": "near k = (0.08, 0, −0.5)", "valence_spin_splitting_meV": 0, "valence_spin_splitting_coefficient_α_eV_Å": 0, "conduction_spin_splitting_meV": 0, "conduction_spin_splitting_coefficient_α_eV_Å": 0}, "ground_state": {"method": "r²SCAN+rVV10", "program": "dft", "energy_above_hull_meV_per_atom": 360, "magnetic_order": "none"}, "notes_on_the_results": {"notes": ["Without the coupling, neither edge is a threefold level that lies clear of the other bands, so no split-off energy is given.", "The remaining notes are on the crystal's structure and ground state.", "Its volume ends 8% smaller than in the measured structure from which it began. The calculation leaves out thermal and zero-point expansion."]}, "run_times": {"this_property": ["r²SCAN single point, 2 runs (76 atoms): 7 s (12 k-points) and 23 s (48 k-points) on 16 vCPUs (AMD EPYC).", "r²SCAN single point with band energies, 3 runs (76 atoms, 12 k-points): from 24 s (bands at 37 k-points) to 27 s (bands at 46 k-points) on 16 vCPUs (AMD EPYC), summing to 75 s.", "r²SCAN+SOC single point with band energies (76 atoms, 12 k-points, with a search for the band edges over many further k-points): 42 s on 16 vCPUs (AMD EPYC).", "Together these used 39 vCPU-minutes."]}}